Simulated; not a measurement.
{"formula": "Rb2EuBr4", "space_group": "Pbam", "property": "band gap", "method": {"name": "HSE06, without phonons or spin–orbit coupling", "program": "our DFT code", "known_error": "In our tests on three rock-salt chalcogenides of divalent europium, HSE06's gap was 1 to 1.5 eV narrower than the measured one, and we have no test on its other compounds."}, "notes": ["With divalent europium this gap depends on the code: VASP's is usually about 0.3 eV narrower than our DFT code's.", "HSE06 with spin–orbit coupling isn't set up here for magnets.", "The remaining notes are on the crystal's structure and ground state.", "r²SCAN can make the volume of a compound of divalent Eu 5% too small.", "r²SCAN puts europium's filled 4f states too high, so the real gap may be much wider than r²SCAN's.", "r²SCAN+rVV10 can choose the wrong magnetic order, or give one to a crystal that really has none."], "caution": "The crystal's structure or ground state is in some doubt; see the notes after the results.", "structure": {"cell": {"a": 8.467, "b": 13.425, "c": 4.669}, "sites": [["Rb", "4g", 0.0809, 0.3204, 0], ["Eu", "2b", 0, 0, 0.5], ["Br", "4g", 0.221, 0.0525, 0], ["Br", "4h", 0.1365, 0.7963, 0.5]], "relaxed_in": "r²SCAN+rVV10", "starting_structure": "a guess, made by putting other elements into another crystal's structure, and relaxing or resizing it with learned potentials"}, "values": {"band_gap_eV": 3.12, "gap_type": "direct", "valence_top_at": "Γ", "conduction_bottom_at": "Γ", "least_direct_gap_eV": 3.12, "band_gap_with_spin_orbit_eV": null}, "ground_state": {"method": "r²SCAN+rVV10", "program": "our DFT code", "energy_above_hull_meV_per_atom": 17, "band_gap_eV": 1.01, "magnetic_order": "ferromagnetic", "kind_of_order_is_decided_in_this_method": false}, "notes_on_the_results": {"notes": ["Both edges belong to the majority spin.", "The remaining notes are on the crystal's structure and ground state.", "The magnetic order is undecided, since the lowest states are too close to rank with confidence.", "The gap depends on the order: in r²SCAN+rVV10 and on the same k-points, another state, with opposed spins and no net moment, has a gap that is 0.08 eV wider."]}, "run_times": {"this_property": ["Our DFT code, HSE06 single point with band energies (14 atoms, 20 k-points, bands at 7 k-points, spin-polarised): 37 s on 32 vCPUs (Intel Xeon)."]}}